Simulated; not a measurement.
{"formula": "Rb4Fe2O5", "space_group": "C2/c", "property": "band gap", "method": {"name": "HSE06, without phonons or spin–orbit coupling", "program": "dft", "known_error": "In our tests on 44 magnetic insulators of 3d metals, HSE06 missed the measured gap, mostly an edge of absorption, by 0.7 eV on average, and was usually too wide."}, "notes": ["Excitations within a partly filled d shell can absorb light far below this gap.", "Coordinates of k are in the reciprocal axes of the conventional cell.", "The remaining notes are on the crystal's structure and ground state.", "r²SCAN+U can choose the wrong magnetic order, or give one to a crystal that really has none."], "caution": "The crystal's structure or ground state is in some doubt; see the notes after the results.", "structure": {"cell": {"a": 7.122, "b": 17.53, "c": 7.255, "beta": 104.42}, "sites": [["Rb", "4e", 0, 0.0216, 0.25], ["Rb", "4e", 0, 0.4632, 0.25], ["Rb", "8f", 0.1466, 0.3211, 0.6133], ["Fe", "8f", 0.1494, 0.1549, 0.9032], ["O", "4c", 0.25, 0.25, 0], ["O", "8f", 0.1284, 0.1481, 0.6324], ["O", "8f", 0.2172, 0.4228, 0.9578]], "relaxed_in": "r²SCAN+U (U = 2.5 eV on Fe)", "starting_structure": "a calculated one from the Materials Project"}, "values": {"band_gap_eV": 3.84, "gap_type": "indirect", "valence_top_at": "zone-boundary point k = (0.5, 0.5, −0.5)", "conduction_bottom_at": "Γ", "least_direct_gap_eV": 3.89, "least_direct_gap_at": "Γ", "sizes_of_the_largest_moments_within_atomic_spheres_μB": {"Fe": 3.64, "O": 0.25}}, "ground_state": {"method": "r²SCAN+U", "program": "dft", "energy_above_hull_meV_per_atom": 0, "band_gap_eV": 2.9, "magnetic_order": "antiferromagnetic"}, "notes_on_the_results": {"notes": ["The remaining notes are on the crystal's structure and ground state.", "Learned potentials relaxed some other structures of this formula and put them higher, and DFT didn't calculate them, so one may still be lower."]}, "run_times": {"this_property": ["HSE06 single point with band energies (22 atoms, 20 k-points, bands at 3 k-points, spin-polarised): 98 s on 16 vCPUs (AMD EPYC)."]}}